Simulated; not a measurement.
{"title": "Zn dissolved in AuAl₂", "series": ["Guests in AuAl₂, on the Al site", "Guests in AuAl₂, on the Au site", "Zn in intermetallic compounds, on a host atom's site"], "method": "Plane-wave PAW DFT in our DFT code, in a neutral periodic cell of the ideal crystal, of fixed size, at 0 K, with no zero-point energy or spin–orbit coupling. The learned potential PET-MAD-S 1.6 proposed starting structures, and gives none of the values. r²SCAN relaxed them with quicker settings: a 2×2×2 k-mesh, a smearing of 0.2 eV, coarser grids, larger cores for a host's late metals, and plane waves that fade out around 390 eV. r²SCAN's energies are single points at those structures, on a 6×6×6 mesh (interpolated from a coarser one) with that cutoff at 450 eV and a search for lower electronic and magnetic states, and are extrapolated from a smearing of 0.1 eV to none. PBEsol, RPBE and optB86b-vdW gave single points on the coarse mesh, with spin only where r²SCAN has moments and with those structures stretched to each one's own lattice, and take r²SCAN's correction for the mesh.", "definitions": "A solution energy is that of putting one guest atom in the crystal, and is positive where that costs energy. The guest comes from hexagonal close-packed Zn. A removed host atom goes to a reservoir at either of two limits. Each is where the host meets that pure element (face-centred cubic Au; face-centred cubic Al) or, if that comes first, where the other element's vacancies cost nothing. Each method has its own limits, which are named as in r²SCAN. These are outer bounds, which ignore antisites, the host's other compounds and any that the guest would form. A relaxation volume is by how much the defect would swell a free crystal, from the cell's pressure. The strain energy is roughly what that swelling would take off the solution energy, and hasn't been taken off. A route's highest saddle includes the making of any vacancy, and so is its activation energy in equilibrium, along its easiest direction. Routes and sites that aren't listed aren't compared, and may be lower.", "known_errors": "These solution energies haven't been checked against measurements. In compounds, activation energies were on average 51% off the measured ones, and 9 of 10 were too high. That misses our mark for the values. In tests, a final mesh 1.6 times as dense moved 9 solution energies by 0.03 eV on average (0.9% of their size, and 0.06 eV at most). Cells of twice the size moved 15 solution energies by 0.05 eV on average (1.4% of their size, and 0.19 eV at most). VASP in our DFT code's place moved 9 solution energies by 0.01 eV on average (0.3% of their size, and 0.03 eV at most).", "host": {"name": "AuAl₂", "structure": "fluorite", "space_group": "Fm-3m (225)", "r²SCAN lattice constants, Å": [6.012, 6.012, 6.012], "r²SCAN bulk modulus, GPa": 118, "supercell": "96 sites, at least 12.02 Å from their images", "formation energy, eV per atom": {"r²SCAN": -0.48, "PBEsol": -0.45, "RPBE": -0.42, "optB86b-vdW": -0.44}, "r²SCAN mean Bader charges, e": {"Au": -3.81, "Al": 1.9}, "r²SCAN chemical potentials, in eV from the pure elements'": {"Au-rich": {"Au": 0.0, "Al": -0.73}, "Al-rich": {"Au": -1.45, "Al": 0.0}}}, "sites": {"on the Au site": {"solution energy, eV": {"against pure Au": {"r²SCAN": 1.43, "PBEsol": 1.48, "RPBE": 1.46, "optB86b-vdW": 1.43}, "Au-rich": {"r²SCAN": 1.43, "PBEsol": 1.48, "RPBE": 1.46, "optB86b-vdW": 1.43}, "Al-rich": {"r²SCAN": -0.02, "PBEsol": 0.12, "RPBE": 0.21, "optB86b-vdW": 0.11}}, "agreement": "r²SCAN, PBEsol, RPBE and optB86b-vdW put its value against pure Au from 1.43 to 1.48 eV, a spread of 3% of r²SCAN's value.", "in r²SCAN": {"guest's nearest atoms' distances, Å": {"Al": [2.59, 2.59, 2.59, 2.59, 2.59, 2.59, 2.59, 2.59]}, "guest's Bader charge, e": -2.53, "guest's Bader volume, Å³": 29.2, "guest's moment, μB": 0.0, "relaxation volume, Å³": -2.7, "those distances in the perfect crystal, Å": {"Al": [2.6, 2.6, 2.6, 2.6, 2.6, 2.6, 2.6, 2.6]}, "guest's distance from the site, Å": 0.0, "largest move of a host atom, Å": 0.02, "strain energy of the fixed cell, eV": 0.0, "atoms around the guest (x y z from it, Å)": "Al 1.49 1.49 1.49; Al -1.49 -1.49 1.49; Al -1.49 -1.49 -1.49; Al 1.49 1.49 -1.49; Al 1.49 -1.49 1.49; Al -1.49 1.49 1.49; Al -1.49 1.49 -1.49; Al 1.49 -1.49 -1.49"}}, "on the Al site": {"solution energy, eV": {"against pure Al": {"r²SCAN": 0.53, "PBEsol": 0.47, "RPBE": 0.35, "optB86b-vdW": 0.43}, "Au-rich": {"r²SCAN": -0.2, "PBEsol": -0.21, "RPBE": -0.28, "optB86b-vdW": -0.23}, "Al-rich": {"r²SCAN": 0.53, "PBEsol": 0.47, "RPBE": 0.35, "optB86b-vdW": 0.43}}, "agreement": "r²SCAN, PBEsol, RPBE and optB86b-vdW put its value against pure Al from 0.35 to 0.53 eV, a spread of 34% of r²SCAN's value.", "in r²SCAN": {"guest's nearest atoms' distances, Å": {"Au": [2.64, 2.64, 2.64, 2.65], "Al": [2.98, 2.98, 2.98, 2.98, 2.98, 2.98]}, "guest's Bader charge, e": 0.39, "guest's Bader volume, Å³": 14.8, "guest's moment, μB": 0.0, "relaxation volume, Å³": 0.3, "those distances in the perfect crystal, Å": {"Au": [2.6, 2.6, 2.6, 2.6], "Al": [3.01, 3.01, 3.01, 3.01, 3.01, 3.01]}, "guest's distance from the site, Å": 0.0, "largest move of a host atom, Å": 0.04, "strain energy of the fixed cell, eV": 0.0, "atoms around the guest (x y z from it, Å)": "Au -1.53 1.53 -1.53; Au -1.53 -1.53 1.53; Au 1.53 -1.53 -1.53; Au 1.53 1.53 1.53; Al 0.00 0.00 -2.98; Al -2.98 0.00 0.00; Al 0.00 -2.98 0.00; Al 2.98 0.00 0.00; Al 0.00 2.98 0.00; Al 0.00 0.00 2.98"}}}, "compared": {"Au-rich": {"lowest of these sites": {"r²SCAN": "Al site", "PBEsol": "Al site", "RPBE": "Al site", "optB86b-vdW": "Al site"}, "each route's highest saddle over the guest on its lowest site, eV": {"by Al vacancies": {"r²SCAN": 2.24, "PBEsol": 2.19, "RPBE": 1.73, "optB86b-vdW": 1.99}}}, "Al-rich": {"lowest of these sites": {"r²SCAN": "Au site", "PBEsol": "Au site", "RPBE": "Au site", "optB86b-vdW": "Au site"}, "each route's highest saddle over the guest on its lowest site, eV": {"by Al vacancies": {"r²SCAN": 3.52, "PBEsol": 3.22, "RPBE": 2.5, "optB86b-vdW": 2.97}}}}, "run_times": ["r²SCAN relaxation of the perfect supercell, in our DFT code (96 atoms): 43 s on 16 vCPUs (AMD EPYC).", "r²SCAN single points at the full cutoff, on the fine mesh with a search for lower electronic states, and on the coarse mesh, in our DFT code, 3 runs (96 atoms): 24 to 25 s each on one H100.", "single points in PBEsol, RPBE, optB86b-vdW, in our DFT code, 3 runs (96 atoms): 9 to 16 s each on one H100.", "relaxations of a reference crystal or molecule in each functional, in our DFT code, 8 runs (1 to 3 atoms): 5 to 14 s each on 8 vCPUs (AMD EPYC, Intel Xeon).", "a search for single sites' forms with the learned potential PET-MAD-S 1.6, which only proposes structures, 2 runs (96 atoms): 63 to 67 s each on 4 vCPUs (AMD EPYC).", "r²SCAN relaxations of one site, in our DFT code, 2 runs (96 atoms): 54 to 91 s each on 8 vCPUs (AMD EPYC 9755, Intel Xeon Platinum 8375C)."]}